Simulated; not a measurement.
{"formula": "Au4Ga4Sn3", "space_group": "Immm", "property": "Mössbauer parameters", "of": {"nucleus": "197Au"}, "method": {"name": "r²SCAN", "program": "dft", "known_error": "Those of linear gold(I) were 11 to 38% too small, and those of square-planar gold(III) up to 1.9 mm/s off, most of all where the measured one is near zero."}, "notes": ["Spin–orbit coupling is left out, which can move the gradients at and beside Au and Sn. In our tests it moved some heavy elements' by next to nothing, and Bi's in Bi₂Se₃ by over half.", "The line was fitted to shifts from −1.47 to +2.45 mm/s, so one outside that range may be further off.", "The remaining notes are on the crystal's structure and ground state.", "r²SCAN puts grey tin, the reference for Sn, about 0.1 eV per atom too far below white tin, the metal (against the real difference in Mehl et al., arXiv:2010.07168). So a metal's formation energy can be about 0.1 eV too high for each Sn atom, as our fit to measured intermetallics also finds, with a wide scatter. That changes its energy above the hull only where elemental Sn is a competing phase."], "values": {"sites": {"Au1": {"isomer_shift_mm_per_s": null, "quadrupole_splitting_mm_per_s": -1.63, "Vzz_1e21_V_per_m2": -15.0, "asymmetry": 0.4, "Vzz_axis": "along c (towards a neighbouring Ga)"}, "Au2": {"isomer_shift_mm_per_s": null, "quadrupole_splitting_mm_per_s": -1.99, "Vzz_1e21_V_per_m2": -17.4, "asymmetry": 0.69, "Vzz_axis": "along b"}}}, "structure": {"cell": {"a": 3.86, "b": 8.04, "c": 14.372}, "sites": [["Au", "4g", 0, 0.2245, 0], ["Au", "4i", 0, 0, 0.2793], ["Ga", "8l", 0, 0.2909, 0.1767], ["Sn", "2c", 0.5, 0.5, 0], ["Sn", "4j", 0.5, 0, 0.1059]], "relaxed_in": "r²SCAN", "starting_structure": "a calculated one from the Alexandria database"}, "ground_state": {"method": "r²SCAN", "program": "dft", "energy_above_hull_meV_per_atom": 101, "magnetic_order": "none"}, "notes_on_the_results": {"notes": ["The parameters are for atoms at rest. Velocities are for the γ ray of 77.3 keV. The splitting has the sign of eQVzz, for the ground level's tabulated quadrupole moment Q of +547 mb (Stone, IAEA, INDC(NDS)-0833, 2021). A site's number counts its element's sites in the structure's order.", "At Au1 the isomer shift comes out as +3.98 mm/s.", "At Au2 the isomer shift comes out as +4.15 mm/s.", "By Löwdin's projections in the DFT code, Au1's d orbitals hold 9.59 electrons, and dxy + dx²−y² − (dxz + dyz)/2 − dz² is +0.07, with z along the axis of Vzz; Au2's d orbitals hold 9.55 electrons, and dxy + dx²−y² − (dxz + dyz)/2 − dz² is +0.05, with z along the axis of Vzz. These counts move charge from anions to cations, so they compare only between sites with like neighbours, and to about 0.03 electron. A positive imbalance makes Vzz more positive, but uneven p orbitals, which aren't counted, often outweigh it.", "The isomer shift is against a source in Pt, from the density at the nucleus by a straight line that is fitted to the measured shifts of 12 sites. It misses those by nearly a fifth of their range, so the shift isn't given as a value."]}, "run_times": {"this_property": ["r²SCAN single point with electric field gradients (11 atoms, 1,080 k-points): 51 s on 4 vCPUs (Intel Xeon).", "r²SCAN single point with electric field gradients on a coarser k-mesh as a check (11 atoms, 400 k-points): 26 s on 4 vCPUs (Intel Xeon).", "r²SCAN single point (11 atoms, 400 k-points): 77 s on 4 vCPUs (AMD EPYC).", "Together these used 10 vCPU-minutes."]}}